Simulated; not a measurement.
{"formula": "TiGeO4", "space_group": "I-4m2", "property": "infrared spectrum", "method": {"name": "r²SCAN, from the harmonic vibrations at Γ and the Born charges", "program": "dft", "known_error": "In our tests of r²SCAN on 200 measured infrared and Raman lines of 41 crystals, half of the frequencies were within 1.6% and nine in ten within 7%, soft ones worst, but no intensity was compared with a measurement."}, "notes": ["By symmetry, the optical modes are 2A1, seen in Raman spectra alone; and 3B2 + 5E, seen in both Raman and infrared spectra.", "Only a few kinds of bond are examined in naming a mode's motion, so it may also stretch others.", "The lines are at their harmonic, transverse frequencies. Stability away from Γ wasn't calculated. Intensities are areas, averaged over directions and for a mole of the formula as it's written. A relative one has the largest as 100, and is null where symmetry forbids the line. Brackets give the direction of the field that is absorbed. Only the main shares of the kinetic energy are given.", "The remaining notes are on the crystal's structure and ground state.", "The gap in r²SCAN is typically 20 to 30% too narrow, by our tests."], "structure": {"cell": {"a": 3.702, "c": 9.611}, "sites": [["Ti", "2a", 0, 0, 0], ["Ge", "2c", 0, 0.5, 0.25], ["O", "4e", 0, 0, 0.2089], ["O", "4f", 0, 0.5, 0.0539]], "relaxed_in": "r²SCAN", "starting_structure": "a calculated one from the Alexandria database"}, "values": {"infrared_active_lines": 8, "strongest_line_cm-1": 522, "its_intensity_km_per_mol": 4000, "total_intensity_km_per_mol": 8211, "highest_polar_longitudinal_frequency_cm-1": 846, "lines": [{"frequency_cm-1": 195, "symmetry": "E (⊥ c)", "relative_intensity": 0, "raman_active": true, "kinetic_energy": "Ti 43%, Ge 38%, O 20%"}, {"frequency_cm-1": 245, "symmetry": "E (⊥ c)", "relative_intensity": 0, "raman_active": true, "kinetic_energy": "O 83%"}, {"frequency_cm-1": 322, "symmetry": "E (⊥ c)", "relative_intensity": 50, "raman_active": true, "kinetic_energy": "O 74%"}, {"frequency_cm-1": 404, "symmetry": "B2 (∥ c)", "relative_intensity": 2, "raman_active": true, "kinetic_energy": "Ge 55%, Ti 37%"}, {"frequency_cm-1": 463, "symmetry": "B2 (∥ c)", "relative_intensity": 51, "raman_active": true, "kinetic_energy": "O 60%, Ti 36%", "motion": "stretches Ti–O"}, {"frequency_cm-1": 522, "symmetry": "E (⊥ c)", "relative_intensity": 100, "raman_active": true, "kinetic_energy": "O 91%", "motion": "stretches Ti–O"}, {"frequency_cm-1": 546, "symmetry": "A1", "relative_intensity": null, "raman_active": true, "kinetic_energy": "O 100%", "motion": "stretches Ti–O"}, {"frequency_cm-1": 574, "symmetry": "A1", "relative_intensity": null, "raman_active": true, "kinetic_energy": "O 100%", "motion": "stretches Ge–O"}, {"frequency_cm-1": 595, "symmetry": "B2 (∥ c)", "relative_intensity": 0, "raman_active": true, "kinetic_energy": "O 98%", "motion": "stretches Ge–O"}, {"frequency_cm-1": 762, "symmetry": "E (⊥ c)", "relative_intensity": 0, "raman_active": true, "kinetic_energy": "O 98%", "motion": "stretches Ge–O"}]}, "ground_state": {"method": "r²SCAN", "program": "dft", "energy_above_hull_meV_per_atom": 57, "magnetic_order": "none"}, "notes_on_the_results": {"notes": ["The Born charges, as means over directions and each element's atoms, are 5.56 for Ti, 4.26 for Ge and −2.45 for O. A line's dipole needn't follow from the mean Born charges, since their principal values run from −4.83 to −1.07 for O."]}, "run_times": {"this_property": ["r²SCAN DFPT Γ-point phonons, permittivity and Born charges with their ground state (6 atoms, 147 k-points, further k-points of its own for the field's response): 23 s on 4 vCPUs (AMD EPYC)."]}}